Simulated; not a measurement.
{"formula": "LaAsTe", "space_group": "Pnma", "property": "pair of antisites", "of": {"defect": "As and Te on each other's sites", "charge": 0}, "method": {"name": "r²SCAN+rVV10 supercell, relaxed in a fixed cell", "program": "dft", "known_error": "It wasn't checked against measurement; in our tests larger cells changed it by up to 0.52 eV, and may change it by more where the two atoms aren't neighbours or leave their sites."}, "notes": ["Two nearby atoms of unlike elements, from among As, La and Te, were exchanged in a supercell of 72 atoms that repeats every 13.0 Å, and all atoms were relaxed in the fixed cell.", "Only the neutral defect was calculated, though in a crystal with a gap a charged one may cost less.", "The values leave out spin–orbit coupling."], "caution": "The crystal's structure or ground state is in some doubt; see the notes after the results.", "values": {"energy_to_exchange_two_nearby_atoms_eV": 1.04}, "structure": {"cell": {"a": 7.902, "b": 4.179, "c": 10.343}, "sites": [["La", "4c", 0.2233, 0.25, 0.1559], ["As", "4c", 0.0879, 0.25, 0.4615], ["Te", "4c", 0.0919, 0.25, 0.8491]], "relaxed_in": "r²SCAN+rVV10", "starting_structure": "a measured one from the Crystallography Open Database"}, "ground_state": {"method": "r²SCAN+rVV10", "program": "dft", "energy_above_hull_meV_per_atom": 0, "magnetic_order": "none"}, "notes_on_the_results": {"notes": ["The cheapest pair that stays exchanged is As–Te (3.48 Å), whose exchange takes 1.04 eV.", "The mean distance to the atoms that were nearest to each site goes from 2.63 to 2.88 Å with Te on As's site (2 As) and from 3.33 to 3.24 Å with As on Te's site (5 La, 1 Te and 1 As, which end at 3.09 to 3.53 Å).", "The crystal's gap in r²SCAN+rVV10 is 0.22 eV, and the swap leaves no level deep in it, and no free electrons or holes.", "A learned potential (PET-OMat) gave DFT its first guesses, and found no other low minimum by pushing the atoms around this pair, leaving aside any in which it goes back. Also relaxed: La–Te (3.24 Å), 5.75 eV higher. As–La (3.13 Å) doesn't count, since on relaxing one of the two atoms goes back to its own site. Further pairs were relaxed only with that potential, which puts As–La (3.34 Å), As–La (3.26 Å), La–Te (3.34 Å) and La–Te (3.25 Å) higher, though it can misrank them.", "The remaining notes are on the crystal's structure and ground state.", "In r²SCAN+rVV10, a gap as narrow as this crystal's is often half the real one, or less."]}, "run_times": {"this_property": ["The learned potential PET-OMat, relaxations of a supercell with an antisite pair (72 atoms, 7 defect positions): 86 s on 16 vCPUs (AMD EPYC).", "r²SCAN+rVV10 relaxation in a fixed cell, 4 runs (72 atoms, 9 k-points): from 81 s (4 steps) to 5.2 min (13 steps) on 16 vCPUs (AMD EPYC), summing to 12 min.", "r²SCAN+rVV10 single point, 8 runs: from 10 s (12 atoms, 162 k-points) to 4.3 min (72 atoms, 3×3×3 k-mesh) on 16 vCPUs, summing to 17 min.", "r²SCAN+rVV10 single point (12 atoms, 54 k-points): 8 s on 4 vCPUs (AMD EPYC).", "Together these used 7.9 vCPU-hours.", "Its runs, timed or not, include those on the perfect crystal."]}}